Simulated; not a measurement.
{"layers_of": "NH3", "formula": "H3N", "series": "Only the coverage changes.", "face": "C54-TiSi₂(131)", "about": "Part of a network of reactions for the thermal atomic layer deposition of TiSi2 on itself. The slab was cut from the crystal at rev-vdW-DF2's lattice (a = 4.805, b = 8.267, c = 8.541 Å), and is 7.5 Å thick, with its lowest 50% of atoms held and Si and Ti outermost. In rev-vdW-DF2 its surface energy is 10% above that of the lowest face that was tried, (111), at chemical potentials midway between those of the film's equilibria with its two neighbouring solids. In rev-vdW-DF2's tests of this slab with Cl, CO and an adatom, a finer k-mesh than the energies' moved an energy of adsorption by up to 0.01 eV (0.8%), a wider cell (where the site was the same) by 0.008 eV (0.5%), and more held layers by 0.01 eV (0.7%), where the percentages are of those energies' mean size. By rev-vdW-DF2's static energies this ending would take up more Si even at the film's Si-poor limit, so a lone fragment here binds to a face that would probably be partly covered. The film is taken to be this form of the crystal, though it may grow in another, or be amorphous.", "method": "Plane-wave PAW DFT in our DFT code. rev-vdW-DF2 made the structures and vibrations, from starts that learned potentials proposed, and r²SCAN+rVV10, optB88-vdW and RPBE are single points on those structures. optB88-vdW is close kin to rev-vdW-DF2, so their agreement shows little. RPBE has no dispersion, so it binds large fragments too weakly, to the slab and to each other. A star marks what is adsorbed. Energies are electronic, with no zero-point energy unless they say so. PET-MAD ran with D3 dispersion. The slab is Ti24Si48, with its lowest 36 atoms held, in a cell of 1.11 nm² by 25 Å, with a dipole correction. Its k-mesh is 2×2 shifted for structures and 3×3 shifted for energies, which are extrapolated from a Gaussian smearing of 0.2 eV. Each energy had a search for lower electronic states. rev-vdW-DF2's also tested for a magnet, and the other methods have spin only where it found one. Each layer is the lowest that was found with every copy whole and touching the slab, and with no atom of the slab over about 1.8 Å from its site. It has to repeat with the cell, so an order that doesn't fit is missed. Copies may not come within bonding distance, of about 1.25 single bonds, except by metal, Si or B atoms, or as bare P. Nothing here tests a layer against breaking up, or against a compound of the film.", "known_errors": ["Against 9 binding energies of H, O and small molecules on Ru, Rh and Ir, derived from measurements, the mean absolute error was 0.33 eV (29% of the mean size) in rev-vdW-DF2, 0.49 (43%) in r²SCAN+rVV10, 0.33 (29%) in optB88-vdW and 0.29 (25%) in RPBE. In rev-vdW-DF2, all of them were too strong. RPBE's error is mostly that of NH₃ and two alkanes, which it binds too weakly or not at all. In rev-vdW-DF2, 7 differences between them of over 0.2 eV (0.61 on average) were 25% off, and 100% had the right sign. So rev-vdW-DF2 missed our pass mark (0.2 eV and 25%, with differences under 50% off and 85% right in sign). Trends between faces are barely tested. No measured case had a halogen, a precursor or a large ligand, or was on Mo or a compound.", "Against the 7 densest layers seen in vacuum on Ru and Rh, the mean absolute error was 0.10 of a layer (17% of the mean size) in rev-vdW-DF2, 0.14 (23%) in r²SCAN+rVV10, 0.10 (17%) in optB88-vdW and 0.08 (14%) in RPBE. Ours end where one more molecule binds by under 30 kT, partly at assumed temperatures, and Cl's and Br's were 56% and 31% too dense in rev-vdW-DF2, though slow sticking may limit the measured ones. Against 2 measured falls of binding with coverage on Ru, the mean absolute error was 0.18 eV (41% of the mean size) in rev-vdW-DF2, 0.15 (34%) in r²SCAN+rVV10, 0.18 (40%) in optB88-vdW and 0.07 (16%) in RPBE. So rev-vdW-DF2 met our pass mark (20% in the layers, and 0.2 eV and 50% in the falls). No measured case was of a large ligand, or on Mo or a compound.", "For 42 random fragments and faces, a search twice as long from another seed differed by 0.010 eV a copy on average over 216 counts (4% of their mean change with coverage), and 0.24 at worst, where no atom of the slab had moved by over 0.8 Å. Where one had, it was 0.037 eV a copy on average over 69 counts (11% of their mean change with coverage), and 0.23 at worst.", "In 54 random cases with no spin in the narrower cells, VASP's r²SCAN+rVV10 gave the changes in a copy's mean energy with coverage within 0.011 eV of this program's on average (2.4% of their mean size), and 0.05 eV at worst."], "search": "At each count the learned potential PET-MAD began 64 to 96 relaxations, of ordered and random arrangements and of changes to the lowest. Another learned potential also ranked the lowest, with short anneals. DFT relaxed up to 4 of each count, and a lower one may exist.", "reaction": "NH3(g) → NH3*", "how_to_read": "A further copy's energy is the mean for those added since the row before. Structures have z from the clean slab's highest atom, and leave out H. Distances between copies leave out H. Only the last listed copy vibrates, with everything else still, and it needn't be a typical one.", "clean_face_in_rev-vdW-DF2": {"sides_Å": [[11.3, 0.0], [-0.33, 9.78]], "repeats_of_its_smallest_cell": 3, "work_function_eV": 4.38, "highest_atoms_Å": "Si 7.23 2.15 -2.34; Si 3.25 8.67 -2.34; Si 10.89 5.41 -2.34; Ti 9.73 1.04 -2.31; Ti 5.75 7.56 -2.31; Ti 2.09 4.30 -2.31; Si 4.61 3.26 -2.24; Si 0.95 0.00 -2.24; Si 8.27 6.52 -2.24; Si 8.34 4.55 -0.61; Si 4.68 1.29 -0.61; Si 0.70 7.81 -0.61; Ti 10.79 3.55 -0.62; Ti 7.13 0.28 -0.62; Ti 3.15 6.81 -0.62; Si 1.98 2.47 -0.55; Si 9.29 8.99 -0.55; Si 5.63 5.73 -0.55; Si 11.26 1.05 -0.03; Si 7.28 7.57 -0.03; Si 3.62 4.31 -0.03; Ti 6.21 3.27 -0.07; Ti 2.55 0.00 -0.07; Ti 9.87 6.53 -0.07; Si 8.75 2.11 0.00; Si 4.76 8.63 0.00; Si 1.10 5.37 0.00"}, "layers": [{"copies": 1, "per_nm²": 0.9, "each_further_copy_eV": {"rev-vdW-DF2": -1.45, "r²SCAN+rVV10": -1.57, "optB88-vdW": -1.47, "RPBE": -1.03, "range": "0.54 eV, 39% of their mean size (0.12 eV without RPBE)", "signs": "agree"}, "in_rev-vdW-DF2": {"copies_by_their_bonds": {"N to 1 Ti": 1}, "bonds_to_the_slab_Å": {"N–Ti": "2.23"}, "mean_bader_charge_e": 0.05, "work_function_eV": 3.63, "largest_move_of_a_slab_atom_Å": 0.08, "the_last_copy's_wavenumbers_cm-1": "47 66 98 318 490 511 1146 1580 1588 3334 3447 3451", "structure_Å": "N 6.29 3.56 2.21"}}, {"copies": 4, "per_nm²": 3.6, "each_further_copy_eV": {"rev-vdW-DF2": -1.0, "r²SCAN+rVV10": -1.07, "optB88-vdW": -1.01, "RPBE": -0.53, "range": "0.54 eV, 60% of their mean size (0.07 eV without RPBE)", "signs": "agree"}, "mean_of_all_copies_eV": {"rev-vdW-DF2": -1.12, "r²SCAN+rVV10": -1.19, "optB88-vdW": -1.12, "RPBE": -0.66}, "in_rev-vdW-DF2": {"copies_by_their_bonds": {"N to 1 Ti": 4}, "bonds_to_the_slab_Å": {"N–Ti": "2.24 to 2.36"}, "to_the_nearest_other_copy_Å": "3.77 to 4.61", "mean_bader_charge_e": -0.02, "work_function_eV": 2.36, "largest_move_of_a_slab_atom_Å": 0.15, "the_last_copy's_wavenumbers_cm-1": "90 140 181 260 442 540 1053 1559 1564 3252 3384 3408", "structure_Å": "N 10.12 6.94 2.18; N 2.29 10.23 2.18; N 6.44 3.92 2.13; N 7.21 0.23 1.88"}}, {"copies": 6, "per_nm²": 5.4, "each_further_copy_eV": {"rev-vdW-DF2": -0.36, "r²SCAN+rVV10": -0.33, "optB88-vdW": -0.36, "RPBE": 0.18, "range": "0.54 eV, 176% of their mean size (0.03 eV without RPBE)", "signs": "differ, but only by RPBE's"}, "mean_of_all_copies_eV": {"rev-vdW-DF2": -0.86, "r²SCAN+rVV10": -0.91, "optB88-vdW": -0.87, "RPBE": -0.38}, "in_rev-vdW-DF2": {"copies_by_their_bonds": {"N to 1 Ti": 6}, "bonds_to_the_slab_Å": {"N–Ti": "2.27 to 2.37"}, "to_the_nearest_other_copy_Å": "3.71 to 3.72", "mean_bader_charge_e": -0.08, "work_function_eV": 2.27, "largest_move_of_a_slab_atom_Å": 0.19, "the_last_copy's_wavenumbers_cm-1": "91 100 162 293 466 489 1089 1556 1578 3264 3373 3419", "structure_Å": "N 3.19 6.80 1.86; N 7.17 0.28 1.86; N 10.82 3.54 1.86; N 10.03 7.16 2.16; N 2.70 0.64 2.16; N 6.36 3.89 2.16"}}, {"copies": 7, "per_nm²": 6.3, "each_further_copy_eV": {"rev-vdW-DF2": -0.23, "r²SCAN+rVV10": -0.26, "optB88-vdW": -0.25, "RPBE": 0.38, "range": "0.64 eV, 229% of their mean size (0.03 eV without RPBE)", "signs": "differ, but only by RPBE's"}, "mean_of_all_copies_eV": {"rev-vdW-DF2": -0.77, "r²SCAN+rVV10": -0.82, "optB88-vdW": -0.78, "RPBE": -0.27}, "in_rev-vdW-DF2": {"copies_by_their_bonds": {"N to 1 Ti": 7}, "bonds_to_the_slab_Å": {"N–Ti": "2.28 to 2.42"}, "to_the_nearest_other_copy_Å": "2.76 to 3.68", "mean_bader_charge_e": -0.08, "work_function_eV": 2.19, "largest_move_of_a_slab_atom_Å": 0.24, "the_last_copy's_wavenumbers_cm-1": "101 202 233 254 494 589 1107 1554 1573 3165 3325 3393", "structure_Å": "N 9.70 6.88 2.22; N 3.66 6.68 1.81; N 6.41 3.82 2.16; N 10.84 3.51 1.87; N 7.25 0.25 1.85; N 1.32 8.72 2.12; N 3.09 1.29 2.06"}}, {"copies": 8, "per_nm²": 7.2, "each_further_copy_eV": {"rev-vdW-DF2": 0.93, "r²SCAN+rVV10": 0.96, "optB88-vdW": 0.95, "RPBE": 1.59, "range": "0.66 eV, 60% of their mean size (0.03 eV without RPBE)", "signs": "agree"}, "mean_of_all_copies_eV": {"rev-vdW-DF2": -0.56, "r²SCAN+rVV10": -0.59, "optB88-vdW": -0.56, "RPBE": -0.04}, "in_rev-vdW-DF2": {"copies_by_their_bonds": {"N to 1 Ti": 6, "N to 1 Si": 2}, "bonds_to_the_slab_Å": {"N–Si": "2.09 to 2.12", "N–Ti": "2.29 to 2.43"}, "to_the_nearest_other_copy_Å": "2.82 to 3.36", "mean_bader_charge_e": -0.12, "work_function_eV": 2.19, "largest_move_of_a_slab_atom_Å": 0.3, "the_last_copy_is_bonded": "N to 1 Si", "the_last_copy's_wavenumbers_cm-1": "162 205 214 317 548 624 1061 1519 1540 3092 3241 3307", "structure_Å": "N -0.16 3.54 1.86; N 3.40 4.85 2.01; N 9.81 6.61 2.26; N 5.25 2.16 2.04; N 7.12 9.79 1.91; N 2.38 9.34 2.21; N 6.92 4.43 2.05; N 10.94 0.62 1.82"}}], "denser_layers": "With 9 copies PET-MAD's relaxations left no such layer: a copy rose out of contact with the slab (32 starts). DFT didn't try that count. Beyond 7 in the cell further copies are unbound against NH3(g) in every method, so those rows are forced packings. A real layer may saturate well before that.", "lower_structures": ["In rev-vdW-DF2, with 8 in the cell, a start in which a copy rose out of contact with the slab ended 1.22 eV a cell lower, so that layer is at best metastable."], "whether_the_methods_agree_on_further_copies": {"margin_eV": 0.05, "on_each_member's_sign": {"agree": 3, "disagree": 2}, "on_each_pair's_order": {"agree": 10, "disagree": 0}}, "run_times": ["a search for a fragment's layers with the learned potential PET-MAD (112 atoms): 2,198 s on 16 vCPUs (Intel Xeon).", "anneals by molecular dynamics, and relaxations with a learned potential, and not DFT, 5 runs (76 to 104 atoms): 27 to 120 s each on one shared H100.", "relaxations with a learned potential, and not DFT, 5 runs (76 to 104 atoms): 1 to 2 s each on one shared H100.", "rev-vdW-DF2 relaxation of a slab in our DFT code, 18 runs (72 to 104 atoms): 31 to 368 s each on 16 vCPUs (AMD EPYC, Intel Xeon).", "rev-vdW-DF2 single point on a slab in our DFT code, with a search for lower electronic states, 7 runs (72 to 104 atoms): 14 to 595 s each on 16 vCPUs (AMD EPYC, Intel Xeon).", "r²SCAN+rVV10 single point on a slab in our DFT code, with a search for lower electronic states, 6 runs (72 to 104 atoms): 101 to 280 s each on 16 vCPUs (AMD EPYC, Intel Xeon).", "optB88-vdW single point on a slab in our DFT code, with a search for lower electronic states, 6 runs (72 to 104 atoms): 31 to 103 s each on 16 vCPUs (AMD EPYC, Intel Xeon).", "RPBE single point on a slab in our DFT code, with a search for lower electronic states, 6 runs (72 to 104 atoms): 29 to 100 s each on 16 vCPUs (AMD EPYC, Intel Xeon).", "rev-vdW-DF2 force constants of an adsorbate by finite differences in our DFT code, 5 runs (76 to 104 atoms): 267 to 477 s each on 16 vCPUs (AMD EPYC, Intel Xeon)."]}